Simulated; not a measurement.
{"formula": "HfZrNiIr", "space_group": "F-43m", "property": "optical response and colour of a metal", "method": {"name": "r²SCAN", "program": "dft", "known_error": "In our tests on 21 metals, its reflectance near 633 nm missed the measured one by 4 percentage points in the median, but by 19 to 28 in copper, TiN and AuAl₂, and in an earlier test by 38 in VN."}, "notes": ["The spectrum is that of independent particles, without local fields or spin–orbit coupling. The free electrons' damping isn't calculated, but taken as 0.1 eV. The transitions between bands are smeared by 0.1 eV, and their lifetimes, which would smooth peaks and dips, are left out.", "A reflectance is a flat surface's at normal incidence, and the colour is that of its mirror reflection in daylight. They and ε are means over polarisations. The film is free-standing and has that mean ε, and the sunlight is AM1.5G. The sphere is far smaller than the wavelength, and a value for a range is a mean over photon energy. The dip is the lowest clear local minimum from 390 to 750 nm, and its place is only rough.", "The lowest plasmon is taken as the first energy at which ε₁ rises through zero with an ε₂ under 2, or under 5 if that zero is sharp. The strongest peak of energy loss can lie far higher. Over 8 eV ε₁ often grazes zero, so the plasmon can be many eV wide, and another zero could have counted. Its energy hasn't been tested against measurement."], "structure": {"cell": {"a": 6.471}, "sites": [["Hf", "4a", 0, 0, 0], ["Zr", "4b", 0.5, 0.5, 0.5], ["Ni", "4c", 0.25, 0.25, 0.25], ["Ir", "4d", 0.75, 0.75, 0.75]], "relaxed_in": "r²SCAN", "starting_structure": "a calculated one from the Alexandria database"}, "values": {"unscreened_plasma_energy_of_free_electrons_eV": 5.12, "lowest_plasmon_eV": 15.08, "interband_onset_eV": null, "reflectance_percent": {"450 nm": 40, "550 nm": 36, "633 nm": 45, "650 nm": 50}, "permittivity_at_633_nm": {"ε1": -1.9, "ε2": 8.3}, "dip_in_reflectance": {"wavelength_nm": 500, "reflectance_percent": 36}, "interband_ε2": {"0.5 eV": 71, "0.75 eV": 68, "1 eV": 30, "1.25 eV": 18, "1.5 eV": 16, "2 eV": 8.0, "3 eV": 15, "5 eV": 12}, "plasmonic_quality_−ε1/ε2_at_633_nm": 0.23, "colour_CIELAB": {"L*": 68, "a*": 7, "b*": -2, "C*": 7}, "sunlight_absorbed_by_an_opaque_piece_percent": 41, "daylight_through_a_10_nm_film_percent": 43, "absorption_of_a_small_sphere_in_water_um2_per_um3": {"400 to 700 nm": 17, "700 to 1350 nm": 6.0}, "mean_interband_ε2_from_800_to_2500_nm": 39}, "ground_state": {"method": "r²SCAN", "program": "dft", "energy_above_hull_meV_per_atom": 82, "magnetic_order": "none"}, "notes_on_the_results": {"notes": ["The mean ε₁ first rises through zero at 2.04 eV, but with an ε₂ of 8.4 that is too damped to count as a plasmon. The lowest zero that is sharp, or has little loss, is the plasmon at 15.08 eV.", "Up to 8 eV, the mean ε₂ of the transitions between bands has local peaks of 15 at 3.1 eV and 14 at 6.0 eV. It is already over 1 at 0.3 eV, the lowest energy that is looked at, so no onset is given. A clear window, in which it stays under 1 just above the plasmon, is looked for only where the plasmon lies under 5 eV.", "Between 0.5 and 5 eV, a small sphere of it in water absorbs with its most prominent peak at 1.94 eV, where its cross-section for each volume is 24 μm² per μm³ and ε is −2.5 + 8.4i. By 5 eV that cross-section has risen further, to 45. The sphere's plasmon needs ε₁ near −3.5 and a small ε₂."]}, "run_times": {"this_property": ["r²SCAN single point with independent-particle optics (4 atoms, 1,024 k-points, 79 bands, k·p interpolation between the k-points): 40 s on 4 vCPUs (AMD EPYC)."]}}